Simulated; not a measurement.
{"formula": "SnI2", "space_group": "C2/m", "property": "band gap under pressure", "method": {"name": "r²SCAN+rVV10, from cells of slightly less and more volume with the shape and atoms relaxed, at 0 K", "program": "dft", "known_error": "In our tests of r²SCAN on nine mostly stiff crystals without moments, the gap's dE/d ln V was on average 1.0 eV from the measured one and its dE/dP 7 meV per GPa, though a soft crystal's error per GPa can be many times that."}, "notes": ["Its molecules, chains or layers are only weakly bound to one another, so the modulus, and any slope per GPa, is rough.", "The slopes leave out spin–orbit coupling, which can change them.", "The remaining notes are on the crystal's structure and ground state.", "The gap of a halide in r²SCAN+rVV10 is typically 25 to 35% too narrow, by our tests.", "With spin–orbit coupling a gap in r²SCAN+rVV10 is usually too narrow, so it needn't be nearer the real one than the gap without."], "caution": "Some of these results are doubtful; see the notes after them.", "values": {"gap_slope_with_pressure_meV_per_GPa": -108, "gap_slope_with_log_volume_eV": 1.99, "least_direct_gap_slope_with_log_volume_eV": 0.74, "hydrostatic_bulk_modulus_GPa": 18.5}, "structure": {"cell": {"a": 14.224, "b": 4.447, "c": 10.924, "beta": 92.15}, "sites": [["Sn", "2a", 0, 0, 0], ["Sn", "4i", 0.267, 0, 0.308], ["I", "4i", 0.0787, 0, 0.7308], ["I", "4i", 0.3528, 0, 0.9224], ["I", "4i", 0.3604, 0, 0.5609]], "relaxed_in": "r²SCAN+rVV10", "starting_structure": "a calculated one from the Materials Project"}, "ground_state": {"method": "r²SCAN+rVV10", "program": "dft", "energy_above_hull_meV_per_atom": 0, "band_gap_eV": 1.82, "band_gap_with_spin_orbit_eV": 1.67, "magnetic_order": "none"}, "notes_on_the_results": {"notes": ["With 2% less and more volume (steps of 0.02 in ln V), and the shape and atoms relaxed, the pressure changes by +0.40 and −0.34 GPa, which is a bulk modulus of 18.5 GPa. Each 1% of volume changes a by 0.40%, b by 0.20% and c by 0.39%, and the angles too.", "The r²SCAN+rVV10 gap changes by −42 meV when squeezed and by +37 meV when stretched, so dE/d ln V is 1.99 eV and dE/dP is −107.9 meV per GPa.", "The least direct gap changes by −15 meV when squeezed and by +14 meV when stretched, so its dE/d ln V is 0.74 eV and its dE/dP is −40.0 meV per GPa.", "A slope of under 1 eV in the volume is within the method's error, so even its sign is unsure."]}, "run_times": {"this_property": ["r²SCAN+rVV10 relaxation in a fixed cell, 7 runs (9 atoms, 108 k-points): from 9 s (1 step) to 25 s (5 steps) on 16 vCPUs (AMD EPYC), summing to 2.1 min.", "r²SCAN+rVV10 single point with band energies, 3 runs (9 atoms, bands at 39 k-points): from 19 s (30 k-points) to 19 s (24 k-points) on 4 vCPUs (AMD EPYC), summing to 57 s.", "Together these used 37 vCPU-minutes."]}}